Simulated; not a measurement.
{"series": "Responses to fields and strains: Hf0.5Zr0.5O2 with 2 Al on cation sites, 1 X on cation sites and 1 anion vacancy, in a cell of 32 formula units, stress-free", "what_changes": "the element X", "about": "These values are gathered from the members' own records, and the series may have further members that aren't given here. A pair of members is compared in the methods that have both. The methods disagree on it if two put it in opposite orders, each by more than any stated margin, and it's otherwise too close to tell if one is within that margin. Signs are counted likewise. A percentage is null where the mean size is within the margin. Agreement between methods doesn't show that they're right.", "quantities": [{"quantity": "the polar phase's mean static permittivity", "methods_and_checks": ["DFT, for one domain at 0 K, from structures that the learned potential PET-MAD proposed. Each functional has its own relaxations. Against measurements, the static permittivity of stress-free cells in r²SCAN+rVV10 had errors of −31 to +145% (8 values) in HfO2 and its alloys and −11 to +27% (6 values) in ZrO2 and its alloys."], "members": [{"member": "Si", "note": "In r²SCAN+rVV10, r²SCAN and HSE06 the polar cell lies 25 to 28% of the way from the pure phase to the tetragonal phase, so its piezoelectric constants can be far from an undistorted one's.", "r²SCAN+rVV10": 28.2, "r²SCAN": 28.5, "PBEsol": 30.0, "LDA": 28.3, "HSE06": 27.4}, {"member": "Ge", "note": "In HSE06 the polar cell lies 25% of the way from the pure phase to the tetragonal phase, so its piezoelectric constants can be far from an undistorted one's.", "r²SCAN+rVV10": 27.2, "r²SCAN": 27.7, "PBEsol": 28.2, "LDA": 26.3, "HSE06": 26.8}, {"member": "Ce", "r²SCAN+rVV10": 24.3, "r²SCAN": 24.9, "PBEsol": 26.0, "LDA": 25.6, "HSE06": 24.3}, {"member": "Ti", "r²SCAN+rVV10": 26.2, "r²SCAN": 27.1, "PBEsol": 27.2, "LDA": 25.3, "HSE06": 26.4}], "agreement": {"margin": 0.3, "all methods": {"on_each_member's_sign": {"agree": 4, "disagree": 0}, "on_each_pair's_order": {"agree": 5, "disagree": 0, "too_close_to_tell": 1}}, "r²SCAN against r²SCAN+rVV10": {"on_each_member's_sign": {"agree": 4, "disagree": 0}, "on_each_pair's_order": {"agree": 6, "disagree": 0}, "mean_difference": 0.575, "mean_absolute_difference_as_percent_of_the_mean_size": 2.2, "mean_absolute_difference_in_changes_between_members_as_percent_of_their_mean_size": 15.0}, "PBEsol against r²SCAN+rVV10": {"on_each_member's_sign": {"agree": 4, "disagree": 0}, "on_each_pair's_order": {"agree": 6, "disagree": 0}, "mean_difference": 1.38, "mean_absolute_difference_as_percent_of_the_mean_size": 5.2, "mean_absolute_difference_in_changes_between_members_as_percent_of_their_mean_size": 24.4}, "LDA against r²SCAN+rVV10": {"on_each_member's_sign": {"agree": 4, "disagree": 0}, "on_each_pair's_order": {"agree": 5, "disagree": 0, "too_close_to_tell": 1}, "mean_difference": -0.1, "mean_absolute_difference_as_percent_of_the_mean_size": 3.0, "mean_absolute_difference_in_changes_between_members_as_percent_of_their_mean_size": 59.8}, "HSE06 against r²SCAN+rVV10": {"on_each_member's_sign": {"agree": 4, "disagree": 0}, "on_each_pair's_order": {"agree": 6, "disagree": 0}, "mean_difference": -0.25, "mean_absolute_difference_as_percent_of_the_mean_size": 1.3, "mean_absolute_difference_in_changes_between_members_as_percent_of_their_mean_size": 26.8}}}, {"quantity": "the polar phase's e33, in C/m²", "methods_and_checks": ["DFT, for one domain at 0 K, from structures that the learned potential PET-MAD proposed. Each functional has its own relaxations. Signs are for an axis along the polarisation, as counted from the fluorite structure. This quantity wasn't checked against measurements in HfO2 or ZrO2."], "members": [{"member": "Si", "note": "In r²SCAN+rVV10, r²SCAN and HSE06 the polar cell lies 25 to 28% of the way from the pure phase to the tetragonal phase, so its piezoelectric constants can be far from an undistorted one's.", "r²SCAN+rVV10": -1.64, "r²SCAN": -1.59, "PBEsol": -1.57, "LDA": -1.46, "HSE06": -1.67}, {"member": "Ge", "note": "In HSE06 the polar cell lies 25% of the way from the pure phase to the tetragonal phase, so its piezoelectric constants can be far from an undistorted one's.", "r²SCAN+rVV10": -1.67, "r²SCAN": -1.5, "PBEsol": -1.49, "LDA": -1.34, "HSE06": -1.52}, {"member": "Ce", "r²SCAN+rVV10": -1.74, "r²SCAN": -1.55, "PBEsol": -1.73, "LDA": -2.13, "HSE06": -1.48}, {"member": "Ti", "r²SCAN+rVV10": -1.68, "r²SCAN": -1.54, "PBEsol": -1.38, "LDA": -1.4, "HSE06": -1.49}], "agreement": {"margin": 0.015, "all methods": {"on_each_member's_sign": {"agree": 4, "disagree": 0}, "on_each_pair's_order": {"agree": 0, "disagree": 5, "too_close_to_tell": 1}}, "r²SCAN against r²SCAN+rVV10": {"on_each_member's_sign": {"agree": 4, "disagree": 0}, "on_each_pair's_order": {"agree": 1, "disagree": 3, "too_close_to_tell": 2}, "mean_difference": 0.137, "mean_absolute_difference_as_percent_of_the_mean_size": 8.2, "mean_absolute_difference_in_changes_between_members_as_percent_of_their_mean_size": 145.2}, "PBEsol against r²SCAN+rVV10": {"on_each_member's_sign": {"agree": 4, "disagree": 0}, "on_each_pair's_order": {"agree": 3, "disagree": 2, "too_close_to_tell": 1}, "mean_difference": 0.14, "mean_absolute_difference_as_percent_of_the_mean_size": 8.3, "mean_absolute_difference_in_changes_between_members_as_percent_of_their_mean_size": 316.1}, "LDA against r²SCAN+rVV10": {"on_each_member's_sign": {"agree": 4, "disagree": 0}, "on_each_pair's_order": {"agree": 3, "disagree": 2, "too_close_to_tell": 1}, "mean_difference": 0.1, "mean_absolute_difference_as_percent_of_the_mean_size": 17.5, "mean_absolute_difference_in_changes_between_members_as_percent_of_their_mean_size": 729.0}, "HSE06 against r²SCAN+rVV10": {"on_each_member's_sign": {"agree": 4, "disagree": 0}, "on_each_pair's_order": {"agree": 0, "disagree": 4, "too_close_to_tell": 2}, "mean_difference": 0.142, "mean_absolute_difference_as_percent_of_the_mean_size": 9.4, "mean_absolute_difference_in_changes_between_members_as_percent_of_their_mean_size": 293.5}}}, {"quantity": "the polar phase's d33 with its plane clamped, in pm/V", "methods_and_checks": ["DFT, for one domain at 0 K, from structures that the learned potential PET-MAD proposed. Each functional has its own relaxations. Signs are for an axis along the polarisation, as counted from the fluorite structure. This quantity wasn't checked against measurements in HfO2 or ZrO2."], "members": [{"member": "Si", "note": "In r²SCAN+rVV10, r²SCAN and HSE06 the polar cell lies 25 to 28% of the way from the pure phase to the tetragonal phase, so its piezoelectric constants can be far from an undistorted one's. The polar phase's softest strain has a modulus of 30 GPa in r²SCAN+rVV10, 29 GPa in r²SCAN, 20 GPa in PBEsol, 34 GPa in LDA and 23 GPa in HSE06, so the constants d that involve it are uncertain.", "r²SCAN+rVV10": -4.53, "r²SCAN": -4.0, "PBEsol": -5.26, "LDA": -4.13, "HSE06": -4.1}, {"member": "Ge", "note": "In HSE06 the polar cell lies 25% of the way from the pure phase to the tetragonal phase, so its piezoelectric constants can be far from an undistorted one's. The polar phase's softest strain has a modulus of 40 GPa in r²SCAN+rVV10, 40 GPa in r²SCAN, 40 GPa in PBEsol, 59 GPa in LDA and 35 GPa in HSE06, so the constants d that involve it are uncertain.", "r²SCAN+rVV10": -4.8, "r²SCAN": -3.88, "PBEsol": -4.45, "LDA": -3.44, "HSE06": -3.86}, {"member": "Ce", "r²SCAN+rVV10": -4.72, "r²SCAN": -4.14, "PBEsol": -4.95, "LDA": -6.16, "HSE06": -3.83}, {"member": "Ti", "note": "Its own record lists a doubt. The polar phase's softest strain has a modulus of 48 GPa in r²SCAN+rVV10, 43 GPa in r²SCAN, 52 GPa in PBEsol, 67 GPa in LDA and 40 GPa in HSE06, so the constants d that involve it are uncertain.", "r²SCAN+rVV10": -4.55, "r²SCAN": -4.11, "PBEsol": -3.64, "LDA": -3.5, "HSE06": -3.87}], "agreement": {"margin": 0.05, "all methods": {"on_each_member's_sign": {"agree": 4, "disagree": 0}, "on_each_pair's_order": {"agree": 0, "disagree": 5, "too_close_to_tell": 1}}, "r²SCAN against r²SCAN+rVV10": {"on_each_member's_sign": {"agree": 4, "disagree": 0}, "on_each_pair's_order": {"agree": 1, "disagree": 3, "too_close_to_tell": 2}, "mean_difference": 0.617, "mean_absolute_difference_as_percent_of_the_mean_size": 13.3, "mean_absolute_difference_in_changes_between_members_as_percent_of_their_mean_size": 152.0}, "PBEsol against r²SCAN+rVV10": {"on_each_member's_sign": {"agree": 4, "disagree": 0}, "on_each_pair's_order": {"agree": 2, "disagree": 3, "too_close_to_tell": 1}, "mean_difference": 0.075, "mean_absolute_difference_as_percent_of_the_mean_size": 11.9, "mean_absolute_difference_in_changes_between_members_as_percent_of_their_mean_size": 561.2}, "LDA against r²SCAN+rVV10": {"on_each_member's_sign": {"agree": 4, "disagree": 0}, "on_each_pair's_order": {"agree": 2, "disagree": 3, "too_close_to_tell": 1}, "mean_difference": 0.342, "mean_absolute_difference_as_percent_of_the_mean_size": 22.8, "mean_absolute_difference_in_changes_between_members_as_percent_of_their_mean_size": 923.5}, "HSE06 against r²SCAN+rVV10": {"on_each_member's_sign": {"agree": 4, "disagree": 0}, "on_each_pair's_order": {"agree": 0, "disagree": 2, "too_close_to_tell": 4}, "mean_difference": 0.735, "mean_absolute_difference_as_percent_of_the_mean_size": 15.8, "mean_absolute_difference_in_changes_between_members_as_percent_of_their_mean_size": 177.6}}}, {"quantity": "the tetragonal phase's mean static permittivity", "methods_and_checks": ["DFT, for one domain at 0 K, from structures that the learned potential PET-MAD proposed. Each functional has its own relaxations. Against measurements, the static permittivity of stress-free cells in r²SCAN+rVV10 had errors of −31 to +145% (8 values) in HfO2 and its alloys and −11 to +27% (6 values) in ZrO2 and its alloys."], "members": [{"member": "Si", "note": "In every method the tetragonal cell has distorted with the cell's own period, and only 35 to 43% of the Hf and Zr that could have eight bonds keep them. That can halve its permittivity.", "r²SCAN+rVV10": 30.6, "r²SCAN": 31.4, "PBEsol": 33.0, "LDA": 29.7, "HSE06": 31.7}, {"member": "Ge", "note": "In every method the tetragonal cell has distorted with the cell's own period, and only 47% of the Hf and Zr that could have eight bonds keep them. That can halve its permittivity.", "r²SCAN+rVV10": 28.2, "r²SCAN": 29.4, "PBEsol": 29.7, "LDA": 27.7, "HSE06": 28.2}, {"member": "Ce", "note": "In every method the tetragonal cell has distorted with the cell's own period, and only 47 to 63% of the Hf and Zr that could have eight bonds keep them. That can halve its permittivity. In r²SCAN+rVV10 the tetragonal cell would deform if it were wholly free, so its permittivity is only that of a held cell. The other methods weren't tested for that.", "PBEsol": 35.8, "LDA": 33.1, "HSE06": 35.4}, {"member": "Ti", "note": "In every method the tetragonal cell has distorted with the cell's own period, and only 47% of the Hf and Zr that could have eight bonds keep them. That can halve its permittivity.", "r²SCAN+rVV10": 30.2, "r²SCAN": 31.6, "PBEsol": 31.7, "LDA": 29.5, "HSE06": 30.6}]}, {"quantity": "the monoclinic phase's mean static permittivity", "methods_and_checks": ["DFT, for one domain at 0 K, from structures that the learned potential PET-MAD proposed. Each functional has its own relaxations. Against measurements, the static permittivity of stress-free cells in r²SCAN+rVV10 had errors of −31 to +145% (8 values) in HfO2 and its alloys and −11 to +27% (6 values) in ZrO2 and its alloys."], "members": [{"member": "Si", "r²SCAN+rVV10": 17.9, "r²SCAN": 18.2, "PBEsol": 19.3, "LDA": 18.0, "HSE06": 17.6}, {"member": "Ge", "r²SCAN+rVV10": 18.4, "r²SCAN": 18.8, "PBEsol": 19.2, "LDA": 18.2, "HSE06": 18.3}, {"member": "Ce", "r²SCAN+rVV10": 19.1, "r²SCAN": 19.6, "PBEsol": 20.2, "LDA": 19.1, "HSE06": 18.9}, {"member": "Ti", "r²SCAN+rVV10": 19.0, "r²SCAN": 19.3, "PBEsol": 19.9, "LDA": 18.7, "HSE06": 18.6}], "agreement": {"margin": 0.2, "all methods": {"on_each_member's_sign": {"agree": 4, "disagree": 0}, "on_each_pair's_order": {"agree": 4, "disagree": 0, "too_close_to_tell": 2}}, "r²SCAN against r²SCAN+rVV10": {"on_each_member's_sign": {"agree": 4, "disagree": 0}, "on_each_pair's_order": {"agree": 5, "disagree": 0, "too_close_to_tell": 1}, "mean_difference": 0.375, "mean_absolute_difference_as_percent_of_the_mean_size": 2.0, "mean_absolute_difference_in_changes_between_members_as_percent_of_their_mean_size": 16.7}, "PBEsol against r²SCAN+rVV10": {"on_each_member's_sign": {"agree": 4, "disagree": 0}, "on_each_pair's_order": {"agree": 4, "disagree": 0, "too_close_to_tell": 2}, "mean_difference": 1.05, "mean_absolute_difference_as_percent_of_the_mean_size": 5.6, "mean_absolute_difference_in_changes_between_members_as_percent_of_their_mean_size": 47.6}, "LDA against r²SCAN+rVV10": {"on_each_member's_sign": {"agree": 4, "disagree": 0}, "on_each_pair's_order": {"agree": 4, "disagree": 0, "too_close_to_tell": 2}, "mean_difference": -0.1, "mean_absolute_difference_as_percent_of_the_mean_size": 0.8, "mean_absolute_difference_in_changes_between_members_as_percent_of_their_mean_size": 33.3}, "HSE06 against r²SCAN+rVV10": {"on_each_member's_sign": {"agree": 4, "disagree": 0}, "on_each_pair's_order": {"agree": 5, "disagree": 0, "too_close_to_tell": 1}, "mean_difference": -0.25, "mean_absolute_difference_as_percent_of_the_mean_size": 1.3, "mean_absolute_difference_in_changes_between_members_as_percent_of_their_mean_size": 23.8}}}]}